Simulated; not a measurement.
{"formula": "La2Co2Ag", "space_group": "Cmmm", "property": "magnetocrystalline anisotropy and orbital moments", "method": {"name": "r²SCAN with spin–orbit coupling, in the projected form, by second variation, summed by tetrahedra", "program": "dft", "known_error": "On 20 ferromagnetic metals in our tests, given their measured structures and orders, it had the measured easy direction for 16 and the anisotropy constant within a factor of two for 10, but another order can reverse its sign. r²SCAN has no unique form for spins that can tilt. On 60 random magnets with small cells, in the DFT code but with smearing, older PAW data and coarser k-meshes, the spin–orbit part in its multicollinear form, which we trust less, differed from the projected form's by a median of 21%, and had the other sign for 6. In the projected form, second variation came within 10% of self-consistent runs for 56 of the 58 of those that had both."}, "notes": ["The anisotropy is for 0 K, and includes the dipolar energy. We haven't tested the orbital moments against measurements.", "The remaining notes are on the crystal's structure and ground state.", "r²SCAN puts the magnetic metals Cr, Fe and Co too low in energy beside many of their compounds, so one that has been made can seem unstable, most of all where that element is among its competing phases.", "r²SCAN can give a metal moments that are too large, or that the real one lacks, and can choose the wrong order."], "structure": {"cell": {"a": 3.945, "b": 14.193, "c": 4.057}, "sites": [["La", "4i", 0, 0.1316, 0], ["Co", "4j", 0, 0.2879, 0.5], ["Ag", "2c", 0.5, 0, 0.5]], "relaxed_in": "r²SCAN", "starting_structure": "a calculated one from the Alexandria database"}, "values": {"anisotropy_constant_MJ_per_m3": 0.16, "anisotropy_energy_meV_per_magnetic_atom": 0.058, "easy_axis": "c", "hard_axis": "b", "direction_is_clear_of_the_k_point_error": true, "orbital_moments_μB": {"spins along c": {"Co": 0.065, "Ag": -0.005}, "spins along a": {"Co": 0.064, "Ag": -0.005}}}, "ground_state": {"method": "r²SCAN", "program": "dft", "energy_above_hull_meV_per_atom": 49, "magnetic_order": "antiferromagnetic"}, "notes_on_the_results": {"notes": ["In the calculated order, spins are parallel out to 3.94 Å, and opposed in all of the Co–Co pairs at 4.06 Å and in all at 4.64 Å. The real crystal's pattern can be another.", "Spin–orbit coupling is added to the collinear state by second variation. In r²SCAN the spin moments within atomic spheres are Co ±1.54 μB.", "The easiest direction is c. Spins along a cost 0.058 meV per magnetic atom more, and along b, the hardest, 0.255. The barrier between the first two is K = 0.163 MJ/m³, to within about 0.012 from the k-points and how they are summed.", "In meV per magnetic atom, the energy along a less that along c is made of +0.086 from spin–orbit coupling in second variation with smearing, +0.002 from removing the smearing and −0.030 from the dipolar fields between the atoms (without a sample's shape). Half the change in each element's spin–orbit energy is La +0.027, Co +0.025, Ag +0.037. That splits what two elements cause together equally between them, and would add up to the first part if second order were exact.", "Orbital moments are means over a site's atoms, projected on orthogonalised (Löwdin) atomic orbitals, in second variation, and positive where parallel to the atom's spin.", "The dipolar part is summed over the spin density of the run without spin–orbit coupling. It leaves out each atom's field on itself, taking an atom to be all the points that lie nearest to it. With touching spheres as the atoms, it would be −0.034 meV per magnetic atom, in place of −0.030.", "In its projected form, r²SCAN sees the spin density only along the direction that is being tested, so a tilt of the spins away from that direction has no exchange field.", "The finest k-mesh has 1,800 points. The directions' energies are summed on it by tetrahedra, which have no smearing but converge more slowly with the k-mesh. The density, the spin and orbital moments and the elements' shares have a Gaussian smearing of 0.1 eV. The PAW data and the cutoff, of 561 eV, are the defaults of the DFT code."]}, "run_times": {"this_property": ["r²SCAN single point (10 atoms, 225 k-points, spin-polarised): 21 s on 8 vCPUs (Intel Xeon).", "NumPy and SciPy, dipolar sum over the spin density: 3 s on 8 vCPUs (Intel Xeon).", "r²SCAN single point with force-theorem magnetic anisotropy, continued from the converged state (10 atoms, 225 k-points, 1,800-point k-mesh for the non-self-consistent bands, spin-polarised): 6.1 min on 8 vCPUs (Intel Xeon).", "Together these used 52 vCPU-minutes."]}}